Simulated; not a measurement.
{"material": "amorphous Sc₀.₉Al₀.₁O₁.₅ on monolayer MoS₂", "family": "amorphous insulators on monolayer channels", "design": {"channel": "MoS2", "host": "Sc", "guest": "Al", "share": 0.1, "nitrogen": 0}, "what": "one cell of amorphous Sc₀.₉Al₀.₁O₁.₅", "formula": "Al4Sc38O63", "method": "Quenched from the melt with the learned potential PET-MAD, which also gave the vibrations, and relaxed with its cell in r²SCAN (our DFT code). The gap with vibrations is from one snapshot, so its difference from the gap at rest is noisy. A gap is at Γ. It passes over one filled level for every 20 anions, and up to as many empty ones that are spread over fewer than ten atoms. Our DFT code is version 0.2.0, and VASP is version 6.6.1, in our patched build r10. PET-MAD gives forces in two ways, as the gradient of its energy and by a quicker direct prediction, which needn't agree with it. This cell was quenched with the gradient, and the glasses in the method's own check against measurements with the direct forces. The optical permittivity is from r²SCAN in VASP.", "check_against_measurements": {"summary": "This method failed its check, against 20 barriers for holes by photoemission on MoS₂ and WS₂ of one or more layers. A change of insulator was 1.31 eV off (root mean square), where 0.5 was allowed and predicting no change gives 1.28. The values were 1.0 eV off, and the worst, one each of TiO₂ and ZnO, 2.5 eV. Three changes of channel on silica were 0.95 eV off, against 0.57. Six conduction edges by internal photoemission were from 0.4 eV too low to 1.4 eV too high. These figures are from before hydrogen was tethered to the anions in the melt. The channel's gap, which the barrier for electrons subtracts, is unchecked, as are the density, the permittivity and the bonds.", "properties": {}}, "caveats": ["By our own rule, a cell is partly crystallised if its cations' strongest Bragg peak is over half a perfect crystal's. Glassy ones have 0.15 to 0.4 of it, and some lie between.", "The hybrid's gaps of these glasses can miss those of real films by about 2 eV either way. Silica's is 9.9 eV against a measured 8.9 (Afanas'ev and Stesmans, 2000)."], "quench_ps": 13.8, "partly_crystallised": false, "density_g_cm3": 3.678, "optical_permittivity_zz": 4.176, "gap_ev": {"r2scan": 4.173, "hse06": 5.374, "dielectric_dependent_pbe0": 6.033, "dielectric_dependent_pbe0_with_vibrations": 5.618}, "cations": {"Al": {"anions_around": 4.25, "median_bond_angstrom": 1.783}, "Sc": {"anions_around": 5.895, "median_bond_angstrom": 2.108}}, "largest_force_left_ev_angstrom": 0.051, "structure_from_learned_potential": {"lattice_angstrom": [[10.868, 0.0, 0.0], [0.0, 10.868, 0.0], [0.0, 0.0, 10.868]], "sites_fractional": [["O", 0.9926, 0.6102, 0.2966], ["O", 0.9174, 0.0401, 0.1383], ["O", 0.9158, 0.3975, 0.4335], ["O", 0.5586, 0.6283, 0.8146], ["O", 0.3844, 0.4583, 0.5421], ["O", 0.5571, 0.3521, 0.7863], ["Sc", 0.3137, 0.1185, 0.3877], ["Sc", 0.6839, 0.7411, 0.7128], ["Sc", 0.5946, 0.7615, 0.3973], ["O", 0.3562, 0.9943, 0.5289], ["Sc", 0.2142, 0.8864, 0.9602], ["O", 0.7744, 0.5827, 0.6547], ["O", 0.1776, 0.5052, 0.4483], ["Sc", 0.74, 0.7192, 0.0216], ["Sc", 0.086, 0.1055, 0.1869], ["O", 0.4973, 0.5863, 0.3352], ["Sc", 0.4863, 0.0357, 0.8484], ["Sc", 0.8214, 0.5348, 0.3003], ["O", 0.6879, 0.1656, 0.2074], ["O", 0.361, 0.1612, 0.7689], ["Sc", 0.213, 0.5458, 0.9141], ["Sc", 0.2347, 0.0497, 0.6636], ["Sc", 0.4447, 0.3866, 0.9222], ["O", 0.8651, 0.3882, 0.1802], ["O", 0.9202, 0.8971, 0.3922], ["O", 0.176, 0.0475, 0.0327], ["Sc", 0.2119, 0.4897, 0.6404], ["O", 0.6003, 0.3886, 0.5755], ["O", 0.1874, 0.8055, 0.1304], ["O", 0.4484, 0.3656, 0.2309], ["Al", 0.8785, 0.7799, 0.4997], ["O", 0.1141, 0.2663, 0.0958], ["O", 0.656, 0.9, 0.2835], ["O", 0.9219, 0.1002, 0.6131], ["Sc", 0.1524, 0.7681, 0.709], ["O", 0.2886, 0.6859, 0.6109], ["Sc", 0.7386, 0.0338, 0.6011], ["O", 0.5916, 0.1385, 0.9631], ["O", 0.5975, 0.9251, 0.512], ["Al", 0.7513, 0.424, 0.0602], ["O", 0.4562, 0.0736, 0.233], ["O", 0.3543, 0.2591, 0.0223], ["O", 0.768, 0.6919, 0.411], ["Sc", 0.9972, 0.2505, 0.7242], ["Sc", 0.7113, 0.2452, 0.825], ["Sc", 0.779, 0.4237, 0.5602], ["Al", 0.0855, 0.6349, 0.4229], ["O", 0.5507, 0.8718, 0.771], ["O", 0.7081, 0.568, 0.1487], ["O", 0.8902, 0.7556, 0.1232], ["Sc", 0.028, 0.032, 0.4711], ["O", 0.8526, 0.5125, 0.9591], ["Sc", 0.5212, 0.8988, 0.144], ["Sc", 0.5169, 0.5442, 0.1517], ["O", 0.206, 0.7266, 0.3665], ["O", 0.7351, 0.1418, 0.4522], ["O", 0.5407, 0.7194, 0.0632], ["O", 0.2747, 0.712, 0.8981], ["O", 0.3078, 0.9028, 0.7582], ["O", 0.7064, 0.9082, 0.0562], ["O", 0.5263, 0.6922, 0.5629], ["O", 0.2273, 0.2674, 0.3075], ["Sc", 0.5935, 0.0623, 0.3683], ["Sc", 0.4331, 0.856, 0.6163], ["O", 0.5912, 0.3943, 0.0411], ["O", 0.805, 0.729, 0.8499], ["O", 0.0845, 0.3413, 0.8713], ["O", 0.4185, 0.8253, 0.2897], ["Sc", 0.5256, 0.2164, 0.1306], ["O", 0.3331, 0.4656, 0.7882], ["Sc", 0.197, 0.1947, 0.9296], ["Sc", 0.4872, 0.2406, 0.6406], ["O", 0.4156, 0.9249, 0.9859], ["Sc", 0.0537, 0.6798, 0.1421], ["O", 0.8194, 0.8609, 0.6321], ["O", 0.8352, 0.3438, 0.7205], ["O", 0.9892, 0.1742, 0.3448], ["Sc", 0.9861, 0.377, 0.0244], ["Sc", 0.7741, 0.0846, 0.0257], ["O", 0.1873, 0.9931, 0.3095], ["O", 0.6094, 0.1236, 0.7047], ["Sc", 0.962, 0.9713, 0.7622], ["O", 0.0074, 0.694, 0.549], ["Sc", 0.8179, 0.2551, 0.3203], ["O", 0.0934, 0.9243, 0.6178], ["O", 0.3596, 0.5076, 0.0442], ["O", 0.1006, 0.1065, 0.7922], ["O", 0.0974, 0.3535, 0.6184], ["O", 0.0915, 0.587, 0.7679], ["Sc", 0.5174, 0.3932, 0.404], ["Sc", 0.8975, 0.5762, 0.7944], ["Sc", 0.2703, 0.3653, 0.1576], ["Sc", 0.4537, 0.7533, 0.8998], ["O", 0.8092, 0.2787, 0.9825], ["Al", 0.2565, 0.8478, 0.2736], ["Sc", 0.8346, 0.8992, 0.2225], ["O", 0.0631, 0.848, 0.857], ["O", 0.698, 0.4063, 0.3656], ["O", 0.1077, 0.5198, 0.0672], ["Sc", 0.347, 0.6213, 0.4459], ["Sc", 0.5063, 0.5177, 0.6774], ["O", 0.4738, 0.208, 0.4535], ["Sc", 0.0929, 0.3178, 0.4347], ["O", 0.8248, 0.0773, 0.8407], ["O", 0.1723, 0.1519, 0.5145]]}, "structure_after_r2scan": {"lattice_angstrom": [[10.768, -0.185, 0.091], [-0.185, 10.76, 0.007], [0.091, 0.007, 11.009]], "sites_fractional": [["O", 0.9939, 0.6088, 0.2953], ["O", 0.9213, 0.0514, 0.1434], ["O", 0.9164, 0.3968, 0.433], ["O", 0.5469, 0.6075, 0.824], ["O", 0.383, 0.4632, 0.5385], ["O", 0.5574, 0.343, 0.7827], ["Sc", 0.313, 0.1183, 0.3869], ["Sc", 0.6791, 0.7368, 0.7184], ["Sc", 0.5952, 0.7648, 0.3991], ["O", 0.3555, 0.9942, 0.5316], ["Sc", 0.2135, 0.887, 0.9608], ["O", 0.7549, 0.5757, 0.6543], ["O", 0.1767, 0.5055, 0.4475], ["Sc", 0.7502, 0.7226, 0.024], ["Sc", 0.097, 0.1111, 0.1898], ["O", 0.4998, 0.589, 0.3372], ["Sc", 0.4822, 0.026, 0.8488], ["Sc", 0.8187, 0.5369, 0.302], ["O", 0.6858, 0.1704, 0.2054], ["O", 0.3614, 0.1556, 0.7702], ["Sc", 0.2042, 0.5369, 0.9061], ["Sc", 0.2328, 0.0512, 0.6631], ["Sc", 0.4577, 0.4144, 0.9147], ["O", 0.8673, 0.3907, 0.1808], ["O", 0.9166, 0.8986, 0.3968], ["O", 0.1868, 0.0519, 0.0317], ["Sc", 0.2104, 0.4904, 0.6384], ["O", 0.5959, 0.3812, 0.5711], ["O", 0.192, 0.8051, 0.1308], ["O", 0.4481, 0.3702, 0.2274], ["Al", 0.8749, 0.7774, 0.5019], ["O", 0.1189, 0.2666, 0.0896], ["O", 0.6585, 0.9037, 0.2838], ["O", 0.9199, 0.1014, 0.6145], ["Sc", 0.1499, 0.7687, 0.7159], ["O", 0.2847, 0.6929, 0.6077], ["Sc", 0.736, 0.0314, 0.594], ["O", 0.5918, 0.1309, 0.9646], ["O", 0.5935, 0.9275, 0.5094], ["Al", 0.7569, 0.4278, 0.0625], ["O", 0.4543, 0.0746, 0.2298], ["O", 0.3598, 0.2768, 0.0126], ["O", 0.7649, 0.6909, 0.4114], ["Sc", 0.9935, 0.2506, 0.7303], ["Sc", 0.7081, 0.2418, 0.8309], ["Sc", 0.7773, 0.4168, 0.5587], ["Al", 0.0818, 0.6322, 0.4229], ["O", 0.5428, 0.8581, 0.7764], ["O", 0.7141, 0.5706, 0.1506], ["O", 0.8992, 0.7617, 0.1256], ["Sc", 0.0276, 0.0324, 0.4739], ["O", 0.8643, 0.5177, 0.964], ["Sc", 0.5267, 0.8989, 0.1426], ["Sc", 0.5215, 0.5476, 0.1552], ["O", 0.2051, 0.7268, 0.3669], ["O", 0.7335, 0.1467, 0.4516], ["O", 0.5509, 0.7205, 0.0665], ["O", 0.2636, 0.7101, 0.8914], ["O", 0.303, 0.9075, 0.7601], ["O", 0.7151, 0.91, 0.0611], ["O", 0.5265, 0.692, 0.5675], ["O", 0.2247, 0.2627, 0.2979], ["Sc", 0.5912, 0.0665, 0.364], ["Sc", 0.4272, 0.8524, 0.6201], ["O", 0.5968, 0.3986, 0.0379], ["O", 0.8009, 0.7215, 0.8485], ["O", 0.088, 0.3473, 0.8716], ["O", 0.4204, 0.8243, 0.2889], ["Sc", 0.5224, 0.2197, 0.123], ["O", 0.3293, 0.4649, 0.7826], ["Sc", 0.2042, 0.1987, 0.924], ["Sc", 0.4903, 0.2294, 0.6414], ["O", 0.4156, 0.9139, 0.988], ["Sc", 0.0567, 0.6753, 0.141], ["O", 0.8124, 0.8573, 0.6324], ["O", 0.8359, 0.3547, 0.727], ["O", 0.9902, 0.1733, 0.3482], ["Sc", 0.9884, 0.3733, 0.0274], ["Sc", 0.7786, 0.0892, 0.0303], ["O", 0.1872, 0.9906, 0.3102], ["O", 0.6121, 0.1147, 0.7075], ["Sc", 0.9584, 0.9699, 0.7641], ["O", 0.9987, 0.6869, 0.5467], ["Sc", 0.8212, 0.2552, 0.3178], ["O", 0.0876, 0.923, 0.6214], ["O", 0.3678, 0.5259, 0.0397], ["O", 0.0992, 0.1092, 0.7919], ["O", 0.0947, 0.3496, 0.6169], ["O", 0.0841, 0.5842, 0.7646], ["Sc", 0.5136, 0.393, 0.4023], ["Sc", 0.8879, 0.5622, 0.7898], ["Sc", 0.2714, 0.3731, 0.1496], ["Sc", 0.4486, 0.7356, 0.9129], ["O", 0.8099, 0.2828, 0.9841], ["Al", 0.2585, 0.8478, 0.2726], ["Sc", 0.8396, 0.9035, 0.2251], ["O", 0.0583, 0.8508, 0.8598], ["O", 0.697, 0.4044, 0.3663], ["O", 0.1179, 0.5139, 0.072], ["Sc", 0.3454, 0.6255, 0.4433], ["Sc", 0.5114, 0.5161, 0.667], ["O", 0.4731, 0.207, 0.4505], ["Sc", 0.0938, 0.3169, 0.434], ["O", 0.8306, 0.0845, 0.846], ["O", 0.1759, 0.1537, 0.5128]]}, "run_times": ["r²SCAN and HSE06 on the channel in our DFT code, 2 runs (3 to 12 atoms): 8 to 30 s each on 16 vCPUs (AMD EPYC, Intel Xeon).", "melt and quench of the film with PET-MAD, 16 runs (132 atoms): 1,525 to 1,993 s each on 4 vCPUs (AMD EPYC).", "relaxation of the sheet on the film with PET-MAD and D3, 16 runs (168 atoms): 398 to 735 s each on 4 vCPUs (AMD EPYC).", "r²SCAN+rVV10 relaxation of the stack in our DFT code, 16 runs (168 atoms): 62 to 226 s each on 16 vCPUs (AMD EPYC, Intel Xeon).", "melt, quench and vibrations of the glass with PET-MAD, on its energy's gradient, 6 runs (105 atoms): 2,249 to 2,988 s each on 4 vCPUs (Intel Xeon).", "r²SCAN relaxation of the glass in our DFT code, 6 runs (105 atoms): 82 to 464 s each on 16 vCPUs (AMD EPYC, Intel Xeon).", "levels of the glass in our DFT code, once with HSE06 and twice with dielectric-dependent PBE0, 6 runs (105 atoms): 220 to 344 s each on 16 vCPUs (AMD EPYC)."]}